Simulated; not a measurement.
{"formula": "Li4CrW2SbO12", "space_group": "P1", "property": "Mössbauer parameters", "of": {"nucleus": "121Sb"}, "method": {"name": "r²SCAN", "program": "dft", "known_error": "In our tests its isomer shifts missed 16 measured ones by 0.5 mm/s on average, and its quadrupole couplings missed 83 measured ones of various elements, three of them Sb's, by 10% in the median."}, "notes": ["The parameters are for atoms at rest. Velocities are for the γ ray of 37.13 keV. They are calculated without the U, on the structure and in the magnetic order that r²SCAN+U gave. The coupling is eQVzz, for the ground level's tabulated quadrupole moment Q of −543 mb (Stone, IAEA, INDC(NDS)-0833, 2021).", "The hyperfine field rests on the calculated magnetic order, leaves out its orbital and dipolar parts, and isn't given as a value. At Sb in Pd₂MnSb it was 15% too large (Phys. Rev. C 13, OSTI 7362589).", "The isomer shift is against InSb, from the density at the nucleus by a straight line that is fitted to the measured shifts of 16 sites. In our tests that line put InSb itself at +0.47 mm/s, and not at zero. How well it ranks similar crystals hasn't been tested.", "Spin–orbit coupling is left out, which can move the gradients at and beside W and Sb. In our tests it moved some heavy elements' by next to nothing, and Bi's in Bi₂Se₃ by over half.", "The gradients are those of the magnetic state, whose order, uneven filling of the orbitals or slight distortion can give a site a gradient or an asymmetry that the structure's symmetry forbids.", "The remaining notes are on the crystal's structure and ground state.", "In our tests on oxides, the gap in r²SCAN with a U missed measured ones by 0.5 eV on average, and was about as often too wide as too narrow.", "r²SCAN+U can choose the wrong magnetic order, or give one to a crystal that really has none."], "values": {"sites": {"Sb": {"isomer_shift_mm_per_s": 8.72, "quadrupole_coupling_mm_per_s": 1.39, "Vzz_1e21_V_per_m2": -3.17, "asymmetry": 0.36, "Vzz_axis": "towards a neighbouring O", "contact_hyperfine_field_T": null}}}, "structure": {"cell": {"a": 5.067, "b": 5.359, "c": 7.37, "alpha": 85.74, "beta": 89.96, "gamma": 89.98}, "sites": [["Li", "1a", 0, 0, 0], ["Li", "1a", 0.0068, 0.992, 0.4687], ["Li", "1a", 0.5011, 0.6459, 0.0646], ["Li", "1a", 0.5093, 0.5285, 0.4727], ["Cr", "1a", 0.0025, 0.5789, 0.2711], ["W", "1a", 0.0094, 0.5731, 0.771], ["W", "1a", 0.5002, 0.0898, 0.2673], ["Sb", "1a", 0.5069, 0.0804, 0.7657], ["O", "1a", 0.1219, 0.5931, 0.0133], ["O", "1a", 0.1871, 0.896, 0.7067], ["O", "1a", 0.2016, 0.2686, 0.3329], ["O", "1a", 0.3133, 0.7836, 0.3271], ["O", "1a", 0.3216, 0.4026, 0.7048], ["O", "1a", 0.3767, 0.0784, 0.0183], ["O", "1a", 0.6382, 0.0912, 0.5178], ["O", "1a", 0.6821, 0.3922, 0.2177], ["O", "1a", 0.703, 0.7744, 0.8433], ["O", "1a", 0.8035, 0.8953, 0.2164], ["O", "1a", 0.8239, 0.2723, 0.8377], ["O", "1a", 0.8861, 0.5926, 0.5313]], "relaxed_in": "r²SCAN+U (U = 1 eV on Cr and 3 eV on W)", "starting_structure": "a calculated one from the Alexandria database"}, "ground_state": {"method": "r²SCAN+U", "program": "dft", "energy_above_hull_meV_per_atom": 44, "magnetic_order": "antiferromagnetic"}, "notes_on_the_results": {"notes": ["At Sb the calculation gives a contact hyperfine field of size 1.0 T.", "By Löwdin's projections, Sb's valence shell holds 0.95 s and 1.75 p electrons, of which the p orbital along the axis of Vzz holds 0.58 electrons, and the two across it 0.58 each on average. These counts move charge from anions to cations, so they compare only between sites with like neighbours, and to about 0.03 electron. In our tests an imbalance of under 0.2 electron followed the gradient poorly. In a few test crystals an s electron was worth about −19 mm/s of shift, and a p electron +1."]}, "run_times": {"this_property": ["r²SCAN single point, 2 runs (40 atoms, spin-polarised): 34 s (30 k-points) and 75 s (96 k-points) on 16 vCPUs (Intel Xeon).", "r²SCAN single point with electric field gradients (40 atoms, 96 k-points, spin-polarised): 1.7 min on 16 vCPUs (Intel Xeon).", "r²SCAN single point (40 atoms, 96 k-points, spin-polarised): 69 s on 16 vCPUs (AMD EPYC).", "Together these used 74 vCPU-minutes."]}}